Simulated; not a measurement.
{"formula": "TiPdCu2", "space_group": "Pmmn", "property": "plasma frequency and Fermi velocity", "method": {"name": "r²SCAN", "program": "The DFT code and BoltzTraP2 26.3.1", "known_error": "In our tests on 28 metals, its plasma frequencies missed the measured ones by 13% in the median and were mostly too high, most of all in the magnets Fe and FeSn, at 1.7 and 2.6 times the measured."}, "notes": ["BoltzTraP2 interpolated the bands from 784 irreducible k-points. The sums over the Fermi surface are at 300 K, without spin–orbit coupling. The plasma frequency is Drude's, unscreened. All electrons are taken to have one mean free path λ, which isn't calculated. Correlations that make electrons heavier are left out."], "values": {"plasma_frequency_eV": 3.71, "rms_fermi_velocity_1e5_m_per_s": 3.45, "resistivity_times_mean_free_path_1e-16_ohm_m2": 13.9, "lowest_plasma_frequency_eV": 2.98, "highest_plasma_frequency_eV": 4.78, "resistivity_times_mean_free_path_along_best_axis_1e-16_ohm_m2": 8.9, "resistivity_times_mean_free_path_along_worst_axis_1e-16_ohm_m2": 19.5}, "structure": {"origin_choice": 2, "cell": {"a": 4.426, "b": 5.201, "c": 4.658}, "sites": [["Ti", "2a", 0.25, 0.25, 0.1482], ["Pd", "2b", 0.25, 0.75, 0.1552], ["Cu", "4e", 0.25, 0.5028, 0.6467]], "relaxed_in": "r²SCAN", "starting_structure": "a calculated one from the Alexandria database"}, "ground_state": {"method": "r²SCAN", "program": "dft", "energy_above_hull_meV_per_atom": 33, "magnetic_order": "none"}, "notes_on_the_results": {"notes": ["The plasma frequency is 4.78 eV along b, 3.09 along a and 2.98 along c, with a root mean square of 3.71. On their own k-mesh, these sums have 0.59 states per eV and atom at the Fermi level.", "The resistivity times λ is 8.90 × 10⁻¹⁶ Ω m² along b, 19.4 along c and 19.5 along a, with a harmonic mean of 13.9."]}, "run_times": {"this_property": ["r²SCAN single point with band energies (8 atoms, 420 k-points, bands at 128 k-points): 22 s on 4 vCPUs (AMD EPYC).", "r²SCAN single point with band energies, 4 runs (8 atoms, 420 k-points): from 10 s (bands at 305 k-points) to 16 s (bands at 784 k-points) on 16 vCPUs (AMD EPYC), summing to 48 s.", "BoltzTraP2, band interpolation and Boltzmann transport, 3 runs (8 atoms, 4 bands): from 5 s (128 irreducible k-points) to 6 s (784 irreducible k-points) on 4 vCPUs (AMD EPYC), summing to 16 s.", "Together these used 15 vCPU-minutes."]}}